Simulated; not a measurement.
{"series": "Ions by the loss of X from ScX2, in the gas", "what_changes": "the ligand X", "about": "These values are gathered from the members' own records, and the series may have further members that aren't given here. A pair of members is compared in the methods that have both. The methods disagree on it if two put it in opposite orders, each by more than any stated margin, and it's otherwise too close to tell if one is within that margin. Signs are counted likewise. A percentage is null where the mean size is within the margin. Agreement between methods doesn't show that they're right.", "quantities": [{"quantity": "the threshold at 0 K of dissociative attachment, with the electron on what is lost, in eV", "methods_and_checks": ["A threshold is the least energy that an electron has to bring for the parts at rest, with no barrier or resonance calculated, and a negative one means that the step gives out energy. Single points in PySCF, in a triple-zeta basis with diffuse functions (quadruple zeta for CCSD(T)), on ωB97X-D3(BJ) structures, with a shared spin–orbit shift and, unless the value is vertical, zero-point energy. A member may never have been made. Each ion has the lowest form that any start reached. Other isomers weren't searched for, and may lie lower. Thresholds of attachment aren't checked against measurements."], "members": [{"member": "e⁻ + ScCp2 → ScCp + Cp⁻ (X = Cp)", "ωB97M-V": 2.78, "PBE0-D3(BJ)": 2.68, "r²SCAN-D4": 2.65, "B2GP-PLYP-D3(BJ)": 2.82}, {"member": "e⁻ + Sc(MeCp)2 → Sc(MeCp) + MeCp⁻ (X = MeCp, methylcyclopentadienyl)", "ωB97M-V": 2.89, "PBE0-D3(BJ)": 2.78, "r²SCAN-D4": 2.73, "B2GP-PLYP-D3(BJ)": 2.94}, {"member": "e⁻ + ScH2 → ScH + H⁻ (X = H)", "note": "The methods disagree on the spin of ScH: the triplet is lower in PBE0-D3(BJ) and r²SCAN-D4, by up to 0.02 eV. The relaxed ScH is taken as the singlet in every method. In ωB97M-V, ScH is a mixture of spins (⟨S²⟩ is 0.34, against 0.00 for a pure singlet), and no energy is corrected for that.", "ωB97M-V": 1.98, "PBE0-D3(BJ)": 2.14, "r²SCAN-D4": 2.1, "B2GP-PLYP-D3(BJ)": 2.21, "CCSD(T)": 1.96}, {"member": "e⁻ + ScMe2 → ScMe + CH3⁻ (X = Me)", "note": "In ωB97M-V, ScMe is a mixture of spins (⟨S²⟩ is 0.18, against 0.00 for a pure singlet), and no energy is corrected for that.", "ωB97M-V": 2.48, "PBE0-D3(BJ)": 2.72, "r²SCAN-D4": 2.69, "B2GP-PLYP-D3(BJ)": 2.61, "CCSD(T)": 2.45}, {"member": "e⁻ + ScF2 → ScF + F⁻ (X = F)", "note": "In ωB97M-V, ScF is a mixture of spins (⟨S²⟩ is 0.35, against 0.00 for a pure singlet), and no energy is corrected for that.", "ωB97M-V": 3.04, "PBE0-D3(BJ)": 3.22, "r²SCAN-D4": 3.31, "B2GP-PLYP-D3(BJ)": 3.15, "CCSD(T)": 3.09}, {"member": "e⁻ + ScCl2 → ScCl + Cl⁻ (X = Cl)", "note": "The methods disagree on the spin of ScCl: the triplet is lower in PBE0-D3(BJ) and r²SCAN-D4, by up to 0.09 eV. The relaxed ScCl is taken as the singlet in every method. In ωB97M-V, ScCl is a mixture of spins (⟨S²⟩ is 0.41, against 0.00 for a pure singlet), and no energy is corrected for that.", "ωB97M-V": 1.38, "PBE0-D3(BJ)": 1.45, "r²SCAN-D4": 1.51, "B2GP-PLYP-D3(BJ)": 1.45, "CCSD(T)": 1.3}, {"member": "e⁻ + ScI2 → ScI + I⁻ (X = I)", "note": "The methods disagree on the spin of ScI: the singlet is lower in ωB97M-V, by up to 0.03 eV. The relaxed ScI is taken as the triplet in every method.", "ωB97M-V": 0.73, "PBE0-D3(BJ)": 0.65, "r²SCAN-D4": 0.52, "B2GP-PLYP-D3(BJ)": 0.81, "CCSD(T)": 0.7}, {"member": "e⁻ + Sc(NH2)2 → Sc(NH2) + NH2⁻ (X = NH2, amido)", "note": "In the reference determinant of CCSD(T), Sc(NH2) is a mixture of spins (⟨S²⟩ is 0.28, against 0.00 for a pure singlet), which makes CCSD(T) and B2GP-PLYP-D3(BJ) less sure.", "ωB97M-V": 3.12, "PBE0-D3(BJ)": 3.38, "r²SCAN-D4": 3.38, "B2GP-PLYP-D3(BJ)": 3.3, "CCSD(T)": 3.12}, {"member": "e⁻ + Sc(OH)2 → Sc(OH) + OH⁻ (X = OH, hydroxo)", "note": "In ωB97M-V, Sc(OH) is a mixture of spins (⟨S²⟩ is 0.17, against 0.00 for a pure singlet), and no energy is corrected for that.", "ωB97M-V": 3.35, "PBE0-D3(BJ)": 3.57, "r²SCAN-D4": 3.6, "B2GP-PLYP-D3(BJ)": 3.48, "CCSD(T)": 3.36}, {"member": "e⁻ + Sc(OMe)2 → Sc(OMe) + OCH3⁻ (X = OMe, methoxo)", "note": "In the reference determinant of CCSD(T), Sc(OMe) is a mixture of spins (⟨S²⟩ is 0.22, against 0.00 for a pure singlet), which makes CCSD(T) and B2GP-PLYP-D3(BJ) less sure.", "ωB97M-V": 3.02, "PBE0-D3(BJ)": 3.21, "r²SCAN-D4": 3.24, "B2GP-PLYP-D3(BJ)": 3.21, "CCSD(T)": 3.09}, {"member": "e⁻ + Sc(SH)2 → Sc(SH) + SH⁻ (X = SH, sulfanyl)", "note": "The methods disagree on the spin of Sc(SH): the triplet is lower in PBE0-D3(BJ) and r²SCAN-D4, by up to 0.03 eV. The relaxed Sc(SH) is taken as the singlet in every method. In ωB97M-V, Sc(SH) is a mixture of spins (⟨S²⟩ is 0.35, against 0.00 for a pure singlet), and no energy is corrected for that.", "ωB97M-V": 1.47, "PBE0-D3(BJ)": 1.65, "r²SCAN-D4": 1.64, "B2GP-PLYP-D3(BJ)": 1.67, "CCSD(T)": 1.59}], "agreement": {"margin": 0.05, "all methods": {"on_each_member's_sign": {"agree": 11, "disagree": 0}, "on_each_pair's_order": {"agree": 50, "disagree": 1, "too_close_to_tell": 4}}, "PBE0-D3(BJ) against ωB97M-V": {"on_each_member's_sign": {"agree": 11, "disagree": 0}, "on_each_pair's_order": {"agree": 53, "disagree": 0, "too_close_to_tell": 2}, "mean_difference": 0.11, "mean_absolute_difference_as_percent_of_the_mean_size": 6.8, "mean_absolute_difference_in_changes_between_members_as_percent_of_their_mean_size": 16.0}, "r²SCAN-D4 against ωB97M-V": {"on_each_member's_sign": {"agree": 11, "disagree": 0}, "on_each_pair's_order": {"agree": 52, "disagree": 0, "too_close_to_tell": 3}, "mean_difference": 0.103, "mean_absolute_difference_as_percent_of_the_mean_size": 8.1, "mean_absolute_difference_in_changes_between_members_as_percent_of_their_mean_size": 20.2}, "B2GP-PLYP-D3(BJ) against ωB97M-V": {"on_each_member's_sign": {"agree": 11, "disagree": 0}, "on_each_pair's_order": {"agree": 54, "disagree": 0, "too_close_to_tell": 1}, "mean_difference": 0.128, "mean_absolute_difference_as_percent_of_the_mean_size": 5.4, "mean_absolute_difference_in_changes_between_members_as_percent_of_their_mean_size": 7.8}, "CCSD(T) against ωB97M-V": {"on_each_member's_sign": {"agree": 9, "disagree": 0}, "on_each_pair's_order": {"agree": 33, "disagree": 0, "too_close_to_tell": 3}, "mean_difference": 0.01, "mean_absolute_difference_as_percent_of_the_mean_size": 2.0, "mean_absolute_difference_in_changes_between_members_as_percent_of_their_mean_size": 6.5}}}, {"quantity": "the threshold at 0 K of dissociative ionisation, in eV", "methods_and_checks": ["A threshold is the least energy that an electron has to bring for the parts at rest, with no barrier or resonance calculated, and a negative one means that the step gives out energy. Single points in PySCF, in a triple-zeta basis with diffuse functions (quadruple zeta for CCSD(T)), on ωB97X-D3(BJ) structures, with a shared spin–orbit shift and, unless the value is vertical, zero-point energy. A member may never have been made. Each ion has the lowest form that any start reached. Other isomers weren't searched for, and may lie lower. The check that follows covers only the members that are marked as within it. On 16 measured thresholds of dissociative ionisation (of halomethanes, three hydrides and three carbonyls), ωB97M-V is off by a mean of 0.25 eV (2.1%), which passes the limit of 3% that was set beforehand, as do its trends."], "members": [{"member": "e⁻ + ScCp2 → ScCp⁺ + Cp + 2 e⁻ (X = Cp)", "ωB97M-V": 9.89, "PBE0-D3(BJ)": 9.86, "r²SCAN-D4": 9.84, "B2GP-PLYP-D3(BJ)": 10.11}, {"member": "e⁻ + Sc(MeCp)2 → Sc(MeCp)⁺ + MeCp + 2 e⁻ (X = MeCp, methylcyclopentadienyl)", "ωB97M-V": 9.75, "PBE0-D3(BJ)": 9.69, "r²SCAN-D4": 9.65, "B2GP-PLYP-D3(BJ)": 9.98}, {"member": "e⁻ + ScH2 → ScH⁺ + H + 2 e⁻ (X = H)", "ωB97M-V": 8.96, "PBE0-D3(BJ)": 8.95, "r²SCAN-D4": 9.12, "B2GP-PLYP-D3(BJ)": 8.98, "CCSD(T)": 9.14}, {"member": "e⁻ + ScMe2 → ScMe⁺ + CH3 + 2 e⁻ (X = Me)", "ωB97M-V": 8.65, "PBE0-D3(BJ)": 8.72, "r²SCAN-D4": 8.63, "B2GP-PLYP-D3(BJ)": 8.76, "CCSD(T)": 8.95}, {"member": "e⁻ + ScF2 → ScF⁺ + F + 2 e⁻ (X = F)", "note": "ωB97M-V is 0.38 eV from CCSD(T) for this value, so the main value is unsure.", "ωB97M-V": 12.83, "PBE0-D3(BJ)": 12.86, "r²SCAN-D4": 13.07, "B2GP-PLYP-D3(BJ)": 13.07, "CCSD(T)": 13.21}, {"member": "e⁻ + ScCl2 → ScCl⁺ + Cl + 2 e⁻ (X = Cl)", "ωB97M-V": 11.44, "PBE0-D3(BJ)": 11.39, "r²SCAN-D4": 11.58, "B2GP-PLYP-D3(BJ)": 11.47, "CCSD(T)": 11.5}, {"member": "e⁻ + ScI2 → ScI⁺ + I + 2 e⁻ (X = I)", "note": "In r²SCAN-D4, ScI⁺ slid away from the electronic state that it started in.", "ωB97M-V": 10.0, "PBE0-D3(BJ)": 10.06, "r²SCAN-D4": 9.98, "B2GP-PLYP-D3(BJ)": 10.13, "CCSD(T)": 10.09}, {"member": "e⁻ + Sc(NH2)2 → Sc(NH2)⁺ + NH2 + 2 e⁻ (X = NH2, amido)", "note": "ωB97M-V is 0.48 eV from CCSD(T) for this value, so the main value is unsure.", "ωB97M-V": 9.85, "PBE0-D3(BJ)": 9.88, "r²SCAN-D4": 9.78, "B2GP-PLYP-D3(BJ)": 10.14, "CCSD(T)": 10.33}, {"member": "e⁻ + Sc(OH)2 → Sc(OH)⁺ + OH + 2 e⁻ (X = OH, hydroxo)", "note": "ωB97M-V is 0.48 eV from CCSD(T) for this value, so the main value is unsure.", "ωB97M-V": 11.22, "PBE0-D3(BJ)": 11.24, "r²SCAN-D4": 11.34, "B2GP-PLYP-D3(BJ)": 11.51, "CCSD(T)": 11.7}, {"member": "e⁻ + Sc(OMe)2 → Sc(OMe)⁺ + OCH3 + 2 e⁻ (X = OMe, methoxo)", "note": "ωB97M-V is 0.58 eV from CCSD(T) for this value, so the main value is unsure.", "ωB97M-V": 10.6, "PBE0-D3(BJ)": 10.62, "r²SCAN-D4": 10.51, "B2GP-PLYP-D3(BJ)": 10.97, "CCSD(T)": 11.18}, {"member": "e⁻ + Sc(SH)2 → Sc(SH)⁺ + SH + 2 e⁻ (X = SH, sulfanyl)", "ωB97M-V": 10.06, "PBE0-D3(BJ)": 10.09, "r²SCAN-D4": 10.08, "B2GP-PLYP-D3(BJ)": 10.2, "CCSD(T)": 10.34}], "agreement": {"margin": 0.05, "all methods": {"on_each_member's_sign": {"agree": 11, "disagree": 0}, "on_each_pair's_order": {"agree": 49, "disagree": 2, "too_close_to_tell": 4}}, "PBE0-D3(BJ) against ωB97M-V": {"on_each_member's_sign": {"agree": 11, "disagree": 0}, "on_each_pair's_order": {"agree": 53, "disagree": 0, "too_close_to_tell": 2}, "mean_difference": 0.01, "mean_absolute_difference_as_percent_of_the_mean_size": 0.4, "mean_absolute_difference_in_changes_between_members_as_percent_of_their_mean_size": 3.7}, "r²SCAN-D4 against ωB97M-V": {"on_each_member's_sign": {"agree": 11, "disagree": 0}, "on_each_pair's_order": {"agree": 54, "disagree": 0, "too_close_to_tell": 1}, "mean_difference": 0.03, "mean_absolute_difference_as_percent_of_the_mean_size": 0.9, "mean_absolute_difference_in_changes_between_members_as_percent_of_their_mean_size": 10.1}, "B2GP-PLYP-D3(BJ) against ωB97M-V": {"on_each_member's_sign": {"agree": 11, "disagree": 0}, "on_each_pair's_order": {"agree": 51, "disagree": 0, "too_close_to_tell": 4}, "mean_difference": 0.188, "mean_absolute_difference_as_percent_of_the_mean_size": 1.8, "mean_absolute_difference_in_changes_between_members_as_percent_of_their_mean_size": 9.9}, "CCSD(T) against ωB97M-V": {"on_each_member's_sign": {"agree": 9, "disagree": 0}, "on_each_pair's_order": {"agree": 33, "disagree": 2, "too_close_to_tell": 1}, "mean_difference": 0.314, "mean_absolute_difference_as_percent_of_the_mean_size": 3.0, "mean_absolute_difference_in_changes_between_members_as_percent_of_their_mean_size": 14.4}}}, {"quantity": "the threshold at 0 K of dissociative attachment, with the electron on what remains, in eV", "methods_and_checks": ["A threshold is the least energy that an electron has to bring for the parts at rest, with no barrier or resonance calculated, and a negative one means that the step gives out energy. Single points in PySCF, in a triple-zeta basis with diffuse functions (quadruple zeta for CCSD(T)), on ωB97X-D3(BJ) structures, with a shared spin–orbit shift and, unless the value is vertical, zero-point energy. A member may never have been made. Each ion has the lowest form that any start reached. Other isomers weren't searched for, and may lie lower. Thresholds of attachment aren't checked against measurements."], "members": [{"member": "e⁻ + ScCp2 → ScCp⁻ + Cp (X = Cp)", "ωB97M-V": 3.9, "PBE0-D3(BJ)": 3.87, "r²SCAN-D4": 3.81, "B2GP-PLYP-D3(BJ)": 4.03}, {"member": "e⁻ + Sc(MeCp)2 → Sc(MeCp)⁻ + MeCp (X = MeCp, methylcyclopentadienyl)", "ωB97M-V": 3.82, "PBE0-D3(BJ)": 3.79, "r²SCAN-D4": 3.71, "B2GP-PLYP-D3(BJ)": 3.99}, {"member": "e⁻ + ScH2 → ScH⁻ + H (X = H)", "ωB97M-V": 2.11, "PBE0-D3(BJ)": 1.99, "r²SCAN-D4": 2.07, "B2GP-PLYP-D3(BJ)": 2.07, "CCSD(T)": 1.99}, {"member": "e⁻ + ScMe2 → ScMe⁻ + CH3 (X = Me)", "ωB97M-V": 1.97, "PBE0-D3(BJ)": 1.99, "r²SCAN-D4": 1.96, "B2GP-PLYP-D3(BJ)": 2.02, "CCSD(T)": 1.95}, {"member": "e⁻ + ScF2 → ScF⁻ + F (X = F)", "ωB97M-V": 5.56, "PBE0-D3(BJ)": 5.54, "r²SCAN-D4": 5.81, "B2GP-PLYP-D3(BJ)": 5.73, "CCSD(T)": 5.68}, {"member": "e⁻ + ScCl2 → ScCl⁻ + Cl (X = Cl)", "ωB97M-V": 3.87, "PBE0-D3(BJ)": 3.83, "r²SCAN-D4": 4.05, "B2GP-PLYP-D3(BJ)": 3.84, "CCSD(T)": 3.66}, {"member": "e⁻ + ScI2 → ScI⁻ + I (X = I)", "ωB97M-V": 2.31, "PBE0-D3(BJ)": 2.43, "r²SCAN-D4": 2.43, "B2GP-PLYP-D3(BJ)": 2.43, "CCSD(T)": 2.16}, {"member": "e⁻ + Sc(NH2)2 → Sc(NH2)⁻ + NH2 (X = NH2, amido)", "ωB97M-V": 3.36, "PBE0-D3(BJ)": 3.39, "r²SCAN-D4": 3.41, "B2GP-PLYP-D3(BJ)": 3.54, "CCSD(T)": 3.48}, {"member": "e⁻ + Sc(OH)2 → Sc(OH)⁻ + OH (X = OH, hydroxo)", "ωB97M-V": 4.57, "PBE0-D3(BJ)": 4.56, "r²SCAN-D4": 4.68, "B2GP-PLYP-D3(BJ)": 4.79, "CCSD(T)": 4.76}, {"member": "e⁻ + Sc(OMe)2 → Sc(OMe)⁻ + OCH3 (X = OMe, methoxo)", "ωB97M-V": 4.05, "PBE0-D3(BJ)": 4.04, "r²SCAN-D4": 4.12, "B2GP-PLYP-D3(BJ)": 4.39, "CCSD(T)": 4.35}, {"member": "e⁻ + Sc(SH)2 → Sc(SH)⁻ + SH (X = SH, sulfanyl)", "ωB97M-V": 2.72, "PBE0-D3(BJ)": 2.79, "r²SCAN-D4": 2.89, "B2GP-PLYP-D3(BJ)": 2.81, "CCSD(T)": 2.71}], "agreement": {"margin": 0.05, "all methods": {"on_each_member's_sign": {"agree": 11, "disagree": 0}, "on_each_pair's_order": {"agree": 51, "disagree": 2, "too_close_to_tell": 2}}, "PBE0-D3(BJ) against ωB97M-V": {"on_each_member's_sign": {"agree": 11, "disagree": 0}, "on_each_pair's_order": {"agree": 52, "disagree": 0, "too_close_to_tell": 3}, "mean_difference": -0.00182, "mean_absolute_difference_as_percent_of_the_mean_size": 1.3, "mean_absolute_difference_in_changes_between_members_as_percent_of_their_mean_size": 5.4}, "r²SCAN-D4 against ωB97M-V": {"on_each_member's_sign": {"agree": 11, "disagree": 0}, "on_each_pair's_order": {"agree": 53, "disagree": 0, "too_close_to_tell": 2}, "mean_difference": 0.0636, "mean_absolute_difference_as_percent_of_the_mean_size": 3.1, "mean_absolute_difference_in_changes_between_members_as_percent_of_their_mean_size": 10.7}, "B2GP-PLYP-D3(BJ) against ωB97M-V": {"on_each_member's_sign": {"agree": 11, "disagree": 0}, "on_each_pair's_order": {"agree": 51, "disagree": 0, "too_close_to_tell": 4}, "mean_difference": 0.127, "mean_absolute_difference_as_percent_of_the_mean_size": 4.0, "mean_absolute_difference_in_changes_between_members_as_percent_of_their_mean_size": 9.8}, "CCSD(T) against ωB97M-V": {"on_each_member's_sign": {"agree": 9, "disagree": 0}, "on_each_pair's_order": {"agree": 35, "disagree": 0, "too_close_to_tell": 1}, "mean_difference": 0.0244, "mean_absolute_difference_as_percent_of_the_mean_size": 4.1, "mean_absolute_difference_in_changes_between_members_as_percent_of_their_mean_size": 14.0}}}]}